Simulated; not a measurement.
{"formula": "Ag2MoO4", "space_group": "Cm", "property": "refractive index and optical absorption", "method": {"name": "r²SCAN by independent particles, moved to HSE06's gap, without excitons, local fields, phonons or spin–orbit coupling", "program": "dft", "known_error": "In our tests on 54 crystals with direct gaps over 1.2 eV, it missed the refractive index measured below the gap by 3% on average, while Abbe numbers were about a quarter too high, and absorption near the edge was often only half the measured."}, "notes": ["The onsets share the error of HSE06's gap. In our tests on 25 oxides of early transition metals to which it gave 2 to 4 eV, HSE06 missed the measured gap, mostly an edge of absorption, by 0.4 eV on average, and was usually too wide.", "The remaining notes are on the crystal's structure and ground state.", "r²SCAN puts Cu's and Ag's filled d levels too high, so such a compound's gap is typically 0.8 to 1.5 eV too narrow, and can close."], "caution": "Some of these results are doubtful; see the notes after them.", "structure": {"cell": {"a": 5.612, "b": 9.309, "c": 3.966, "beta": 105.6}, "sites": [["Ag", "4b", 0, 0.1857, 0], ["Mo", "2a", 0.4608, 0, 0.4516], ["O", "2a", 0.1295, 0, 0.3884], ["O", "2a", 0.4673, 0, 0.0074], ["O", "4b", 0.1163, 0.3314, 0.5834]], "relaxed_in": "r²SCAN", "starting_structure": "a calculated one from the Alexandria database"}, "values": {"refractive_index_at_long_wavelengths": 2.25, "electronic_permittivity": 5.07, "refractive_index_at_589_nm": 2.35, "refractive_index_at_589_nm_by_polarisation": {"at 26° from a": 2.27, "along b": 2.38, "at 42° from c": 2.4}, "birefringence_at_long_wavelengths": 0.109, "birefringence_at_589_nm": 0.134, "abbe_number": 16, "onset_of_direct_absorption_at_1_per_μm_eV": 3.62, "onset_above_band_gap_eV": 0.56, "onset_of_direct_absorption_at_10_per_μm_eV": 4.01, "direct_absorption_at_589_nm_per_μm": 0, "efficiency_of_an_ideal_solar_cell_0.5_μm_thick_by_direct_absorption_percent": 0.9}, "ground_state": {"method": "r²SCAN", "program": "dft", "energy_above_hull_meV_per_atom": 52, "magnetic_order": "none"}, "notes_on_the_results": {"notes": ["Every transition is moved up by 1.13 eV, which makes the least direct gap 3.44 eV, as in HSE06. The band gap in HSE06 is 3.06 eV, and without phonons nothing is absorbed between the two.", "The transition across r²SCAN's least direct gap, at Γ, is weak: its Kane energy 2|p|²/m is 0.10 eV, as a mean over polarisations. The first transition at that point whose mean Kane energy is 1 eV or more lies 3.00 eV higher.", "Some polarisation reaches 1 per μm at 3.46 eV, and at 3.70 eV all of them do, a spread of 0.24 eV. The first polarisation lies along b and the last along b, 0° apart. In between, the strongest absorption falls back to 0.99 per μm, at 3.55 eV.", "Up to 10 eV, the mean ε₂, smoothed by 0.1 eV, has peaks of 6.1 at 4.6 eV, 5.2 at 6.8 eV and 5.5 at 9.4 eV.", "Sunlight (AM1.5G) offers 1.5 mA/cm² above the band gap of 3.06 eV, of which a film 500 nm thick on a mirror, with no reflection at its front, absorbs 0.4 by direct transitions. With only the radiative loss of a perfect absorber with that gap, a film's efficiency would be 0.9%. With so indirect a gap a real film also absorbs with a phonon's help, as silicon does, and could be far more efficient.", "Spin–orbit coupling, which is left out, narrows the band gap by 0.05 eV, and may move the onsets by as much.", "The remaining notes are on the crystal's structure and ground state.", "The crystal lies 52 meV per atom above another structure of this formula, a measured one (COD 7222296) in space group Fd-3m."]}, "run_times": {"this_property": ["HSE06 single point with band energies (7 atoms, 96 k-points, bands at 1 k-point): 11 s on 16 vCPUs (AMD EPYC).", "r²SCAN single point with independent-particle optics (7 atoms, 175 k-points, 65 bands, k·p interpolation between the k-points): 31 s on 4 vCPUs (AMD EPYC).", "r²SCAN single point with independent-particle optics (7 atoms, 175 k-points, 1 k-point for the optics, 16 empty bands): 18 s on 4 vCPUs (AMD EPYC).", "Together these used 6.2 vCPU-minutes."]}}